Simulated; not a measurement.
{"formula": "MnO", "space_group": "P6_3mc", "property": "altermagnetism and spin splitting", "method": {"name": "r²SCAN+U (U = 1.7 eV on Mn)", "program": "dft", "known_error": "Its classing of a given order agreed with a second analysis for all 137 antiferromagnets in our tests, so it is as sure as the calculated order and structure."}, "notes": ["These values belong to the calculated collinear order, which may well not be the real one, and another order would have others.", "The remaining notes are on the crystal's structure and ground state.", "In our tests on oxides of divalent Mn or Ni, the gap in r²SCAN with a U was mostly too narrow, by up to 1.8 eV.", "r²SCAN+U can choose the wrong magnetic order, or give one to a crystal that really has none."], "caution": "The crystal's structure or ground state is in some doubt; see the notes after the results.", "structure": {"cell": {"a": 3.363, "c": 5.431}, "sites": [["Mn", "2b", "1/3", "2/3", 0], ["O", "2b", "1/3", "2/3", 0.3781]], "relaxed_in": "r²SCAN+U (U = 1.7 eV on Mn)", "starting_structure": "a measured one from the Crystallography Open Database"}, "values": {"is_altermagnet": false, "largest_spin_moment_within_a_sphere_μB": 4.01, "best_other_order_less_best_altermagnet_meV_per_magnetic_atom": -46}, "measured": ["Measured on MnO (phase not stated): ordered moment 4.58 μB (for Mn, type-II antiferromagnetic phase).", "Measured on MnO (Fm-3m): ordered moment 5 μB (for Mn, neutron diffraction).", "Measured on MnO (Fm-3m): ordered moment 4.58 μB (for Mn)."], "ground_state": {"method": "r²SCAN+U", "program": "dft", "energy_above_hull_meV_per_atom": 0, "magnetic_order": "antiferromagnetic"}, "notes_on_the_results": {"notes": ["In the calculated order, spins are opposed in 2/3 of the Mn–Mn pairs at 3.34 Å and in 2/3 at 3.36 Å. The real crystal's pattern can be another.", "It isn't an altermagnet, since a translation takes one spin's atoms to the other's, which makes the two spins' bands the same at every k-point. Of the orders that were searched, the best altermagnet lies 46 meV per Mn higher. That compares the best order of each sort on the structure and k-points of the search's rougher runs, and so leaves out what each gains by relaxing.", "The remaining notes are on the crystal's structure and ground state.", "The lowest calculated mixture of competing phases rests on the fitted energy of Mn, with which that metal's compounds are usually off by 0.1 eV for each of its atoms, and seldom by over 0.3. Alloys and other metal-rich compounds of Mn are left out in r²SCAN+U, and one of them might lower the mixture.", "In its magnetic order, a distortion strains the crystal by up to 1.5% and shifts atoms by up to 0.06 Å, which is averaged out in the structure that is given."]}}